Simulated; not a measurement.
{"film": "amorphous Ga–Zn oxide (Ga:Zn = 1:5)", "defect": "one H in an oxygen vacancy", "method": "Plane-wave PAW DFT in VASP 6.6.1, with the potentials In_d, Ga_d_GW, Zn, O and H, at 450 eV, in a periodic amorphous cell of about 72 metal atoms, made self-consistent at the one k-point (¼, ¼, ¼). Each run begins with a rough one in PBEsol, which in a charged cell gives a BRMIX warning, as it starts from neutral atoms. Every run is a single point at a structure that r²SCAN relaxed in our DFT code, in a cell that a learned potential had quenched. A defect's structure is a minimum from a search about one site. It needn't be the lowest there, nor its charge the stable one. The cell has one defect for about 100 O, and a uniform background cancels any charge. Its O are matched to the perfect film's by the least movement, which also names any vacant site, and a distance from the defect is from the nearest of that site and its H. r²SCAN and LAK are meta-GGAs, and HSE06 is a screened hybrid. A shift is a core electron's binding energy, as XPS sees it, less its element's mean in the perfect cell. An initial-state shift has no hole, and is that of the depth of r²SCAN's 1s level, for the metals too. A shift with the hole comes from the cost in total energy of taking an electron from one atom's O 1s, In 3d, Ga 2p or Zn 2p shell and out of the cell, while the valence electrons relax, without spin, and the atoms and the other core electrons are held. That cost less the 1s level's depth is set against its mean over eight O, or two atoms of that metal, drawn at random from the perfect cell, and the difference is added to the initial-state shift. A defect's cell is aligned with the perfect one on the levels of the half of the atoms that lie furthest from the defect. The atoms described are any hydroxyl's O, the nearest metal to any H on metal and, where electrons are trapped, the nearby metal or pair of metals whose spheres gain most s electrons in r²SCAN. Beside an H, those must also match the metals that hold the electrons in our DFT code. If that leaves no O or no metal, the most changed one is added, which is that within 4 Å whose 1s level the defect moves most, up or down. In, Ga and Zn count as bonded to O within 2.65, 2.35 and 2.5 Å, and to H within 2.45, 2.2 and 2.25, and H to O within 1.3.", "film's_making": "The film is modelled by 7 cubic, periodic and stoichiometric cells of 150 atoms, with no surface and no hydrogen of their own. A learned potential cooled each from a melt, at 30 K/ps from 1,900 to 700 K, at no pressure. Most compositions were cooled more slowly, but those like this one then tend to crystallise. 1 more of this film's cells was dropped for beginning to crystallise. r²SCAN relaxed the cells to zero pressure, though a cube keeps a shear stress of about 1 GPa, and aged them: it put a vacancy (neutral, and +2) or a proton at each O, or a hydride beside each metal atom, relaxed, undid that and relaxed again, and kept any form that was over 0.04 eV lower with no O–O or metal–metal bond. A wider search can still find lower ones. A sputtered or ALD film isn't made so, and its structure may differ.", "known_errors": "An initial-state shift can have the wrong sign beside a defect: in our first 450 or so defects, r²SCAN's hole added 0.4 to 1.0 eV at a hydroxyl, and took 0.3 to 1.0 eV from a metal with trapped electrons, 0.2 ± 0.1 from a hydride's metal and 0.1 ± 0.2 from an O beside a vacancy. Beside a charged defect that was alone, with no free carriers, the shifts would be roughly 0.2 eV higher for each positive charge and lower for each negative one, which can be 100% of them, and that isn't added. The few drawn atoms leave the zero of the shifts with a hole unsure by about 0.04 eV, or 8% of a shift of 0.5 eV. In five defects' cells, a cutoff of 600 eV or four k-points moved r²SCAN's shifts by at most 0.01 eV, or 2% of their mean size. Between gases, such shifts were within about 5% of those of PySCF with all electrons, though each metal had only two or three gases. No larger cell was tried, and no second code has repeated a film.", "lab_check": "Against hydroxyls' measured O 1s shifts in eight crystalline hydroxides and oxyhydroxides, r²SCAN's were 14% (0.16 eV) off on average, mostly too small, which passes our bar of 25%. LAK's and HSE06's were 12% off. In amorphous InGaZnO₄, ZnGa₂O₄ and ZnAl₂O₄, seven separations of O 1s from a metal's line, less the same in that metal's own oxide, were 92% (0.23 eV) off in r²SCAN, which misses that bar, though the sources themselves scatter by 0.1 to 0.3 eV. The shifts of metal–metal bonds in GaSe and InSe had the right sign and were 33% too small, but are too few for a test. No shift at a vacancy or a hydride was checked.", "series": "XPS shifts: single H atoms in oxygen vacancies in amorphous Ga–Zn oxide (Ga:Zn = 1:5)", "cell": {"name": "cell 3, site 119", "atoms_with_no_defect": "Ga12 Zn60 O78", "side_Å": 12.41, "film's_density_g/cm³": 5.27}, "charge": "−1", "hydrogen_is": "H on metal", "metals_about_the_vacant_site_in_the_perfect_film": "GaZn2", "atoms_within_4_Å_of_the_defect_or_described_below,_by_their_numbers_in_this_cell,_xyz_in_Å": "the vacant site: -1.71 0.43 -0.02; H 149: 0.00 0.00 0.00; Ga 6: -3.12 0.58 0.56; Zn 17: -1.37 -0.55 -1.16; Zn 65: -0.21 1.61 0.08; O 146: -0.05 -2.18 -1.21; O 78: 1.88 1.93 -0.15; O 93: -0.12 0.25 -2.69; O 135: -2.85 0.36 2.44; O 122: -1.04 2.95 -1.17; Zn 54: 1.46 -2.48 0.08; O 94: -0.15 2.27 1.87; Zn 15: 2.83 0.42 -0.72; Zn 66: 1.15 -1.25 -2.48; O 133: -3.70 2.47 0.96; O 134: -3.00 -1.29 -2.26; Zn 40: -2.66 3.40 -0.34; O 105: 2.61 -1.46 -1.17; Zn 51: -0.95 1.03 3.07; O 81: -4.86 -0.39 0.29; Zn 29: 1.74 2.08 1.87; Zn 53: 0.35 2.15 -2.52; O 116: 2.66 0.40 2.39; O 87: 2.22 -2.40 1.89; Zn 57: -4.84 -0.92 -1.69; Zn 23: -3.20 -1.44 2.98; Zn 37: 1.61 -0.94 3.36; O 72: -0.16 -0.49 3.87", "about_this_form": ["In r²SCAN this form's highest filled level lies over the conduction edge or within 0.3 eV of it, so in a larger cell the band may take its electrons.", "Its H is bonded as at charge +1, and metals nearby trap the two further electrons. Except in Ga-rich films with no In, such forms nearly always lie over their site's form at +1 in HSE06, even with the Fermi level at the conduction edge."], "atoms": [{"line": "O 1s of atom 135", "is": "the most changed O within 4 Å", "neighbours_(and_how_many_O_each_metal_has)": "Ga at 1.92 Å (3 O), Zn at 1.92 Å (4 O), Zn at 2.11 Å (4 O), Zn at 2.16 Å (5 O)", "from_the_defect_Å": 2.72, "in_the_perfect_film": "Ga at 1.87 Å (4 O), Zn at 1.97 Å (4 O), Zn at 2.11 Å (4 O), Zn at 2.20 Å (4 O)", "moved_from_there_Å": 0.31, "initial-state_shift_in_r²SCAN_eV": -0.18, "of_which_the_change_from_the_perfect_film_eV": -0.4, "shift_with_the_hole_eV": {"r²SCAN": -0.42, "LAK": -0.43, "HSE06": -0.48}}, {"line": "Zn 2p of atom 65", "is": "the nearest metal to an H on metal", "neighbours": "O at 1.91, 2.01 and 2.13 Å; H at 1.63 Å; nearest metal Zn at 2.69 Å", "from_the_defect_Å": 1.63, "in_the_perfect_film": "O at 1.87, 1.92, 1.98 and 2.34 Å; nearest metal Zn at 2.75 Å", "moved_from_there_Å": 0.64, "initial-state_shift_in_r²SCAN_eV": 0.21, "of_which_the_change_from_the_perfect_film_eV": 0.36, "shift_with_the_hole_eV": {"r²SCAN": -0.41, "LAK": -0.43, "HSE06": -0.5}}, {"line": "Ga 2p of atom 6", "is": "a metal with a share of the trapped electrons", "neighbours": "O at 1.92, 2.01 and 2.02 Å; nearest metal Zn at 2.70 Å", "from_the_defect_Å": 1.53, "in_the_perfect_film": "O at 1.80, 1.85, 1.87 and 1.92 Å; nearest metal Zn at 3.04 Å", "moved_from_there_Å": 0.33, "s_electrons_gained_in_r²SCAN": 0.18, "initial-state_shift_in_r²SCAN_eV": -0.17, "of_which_the_change_from_the_perfect_film_eV": -0.02, "shift_with_the_hole_eV": {"r²SCAN": -0.71, "LAK": -0.69, "HSE06": -0.81}}], "other_atoms_within_4_Å": {"columns": "the atom (and its neighbours), its distance from the defect in Å, its initial-state shift in r²SCAN, and the change in that from the perfect film, in eV", "rows": ["Zn 17 (3 O and 1 H, was 4 O) 1.54 0.39 0.84", "O 146 (Zn4) 2.49 -0.36 -0.13", "O 78 (Zn4) 2.70 -0.25 -0.20", "O 93 (Zn4) 2.71 -0.10 0.03", "O 122 (Zn4) 2.85 -0.20 0.06", "Zn 54 (4 O) 2.88 0.15 0.02", "O 94 (Zn3) 2.94 -1.07 -0.21", "Zn 15 (4 O) 2.95 0.08 -0.12", "Zn 66 (4 O) 3.01 0.03 0.03", "O 133 (GaZn3, was GaZn2) 3.01 0.21 0.35", "O 134 (GaZn3) 3.11 0.11 -0.15", "Zn 40 (3 O, was 4 O) 3.14 0.84 0.52", "O 105 (Zn4) 3.21 -0.29 -0.03", "Zn 51 (4 O) 3.23 -0.77 -0.20", "O 81 (Ga2Zn2) 3.27 0.41 -0.36", "Zn 29 (4 O) 3.29 -0.78 -0.02", "Zn 53 (4 O) 3.33 0.19 0.22", "O 116 (Zn4) 3.60 -0.60 -0.03", "O 87 (Zn4) 3.78 0.32 0.02", "Zn 57 (4 O) 3.80 0.26 -0.10", "Zn 23 (4 O) 3.84 -0.19 -0.17", "Zn 37 (4 O) 3.84 -0.34 -0.04", "O 72 (Zn3) 3.91 -0.63 -0.09"]}, "initial-state_shifts_in_r²SCAN_of_the_cell's_77_O": {"mean_change_from_the_perfect_film_of_the_13_within_4_Å_eV": -0.09, "greatest_eV": {"here": 0.84, "at_the_same_sites_in_the_perfect_film": 0.77}, "number_over_+0.8_eV": {"here": 1, "at_the_same_sites_in_the_perfect_film": 0}}, "rough_addition_to_the_shifts_beside_the_defect_if_it_were_alone,_with_no_background_or_free_carriers,_as_a_point_charge_in_the_film's_calculated_static_permittivity_eV": -0.24, "mean_seconds_for_one_hole_on_16_vCPUs,_with_the_last_two_starting_from_r²SCAN's_orbitals": {"the start in PBEsol": 233, "r²SCAN": 276, "LAK": 351, "HSE06": 2374}, "run_times": ["r²SCAN ground state, with core levels and field gradients, in VASP, 2 runs (150 atoms): 329 to 441 s each on 16 vCPUs (AMD EPYC, Intel Xeon).", "single points with a core hole in r²SCAN, then LAK, then HSE06, in VASP, 3 runs (150 atoms): 3,077 to 3,367 s each on 16 vCPUs (AMD EPYC).", "LAK ground state, with core levels and field gradients, in VASP (150 atoms): 514 s on 16 vCPUs (AMD EPYC).", "HSE06 ground state, with core levels and field gradients, in VASP (150 atoms): 2,618 s on 16 vCPUs (AMD EPYC)."]}